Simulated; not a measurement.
{"formula": "NaCuHfS3", "space_group": "Cmcm", "property": "relaxed structure and formation energy", "method": {"name": "r²SCAN", "program": "dft", "known_error": "On compounds other than oxides and halides in our tests, it missed measured formation enthalpies by 0.06 eV per atom and volumes by 1.6% on average. Its competing phases and elements may have used any of our builds. Put on one zero, their energies agreed within 0.13 meV per atom in nine of ten, but about one magnetic run in fifty ended in another state."}, "notes": ["A learned potential took the relaxation's first steps, and DFT finished it. No distortion of lower symmetry was looked for, except any that an order of spins or orbitals brings, so the crystal may be unstable against one.", "The values with spin–orbit coupling rest on a further run, with no atom moved. All the others leave it out.", "The hull is built from a list of measured and predicted phases of these elements, in the same method. Most of those were relaxed by a learned potential and then loosely by DFT, which in a few left the potential's cell as it was.", "In our tests the cohesive energies of 22 transition metals missed by 0.4 eV per atom on average, and a compound carries its elements' errors in proportion.", "A label such as S1 counts that element's sites, in the structure's order.", "The formation energy is relative to bcc Na, fcc Cu, hcp Hf and orthorhombic S₈.", "r²SCAN puts Cu's and Ag's filled d levels too high, so such a compound's gap is typically 0.6 to 1.1 eV too narrow, and can close."], "values": {"formation_energy_eV_per_atom": -1.398, "energy_above_hull_meV_per_atom": 7, "cohesive_energy_eV_per_atom": 4.76, "band_gap_eV": 0.94, "gap_is_direct": false, "least_direct_gap_eV": 0.96, "density_g_per_cm3": 5.18, "volume_Å3_per_atom": 19.3, "magnetic_order": "none", "formation_energy_with_spin_orbit_eV_per_atom": -1.396, "band_gap_with_spin_orbit_eV": 0.94, "least_direct_gap_with_spin_orbit_eV": 0.96, "dimensions_of_bonding": 3, "is_polar": false, "nearest_neighbours_Å": {"Cu–S": 2.26, "Hf–S": 2.56, "Na–S": 2.9}, "neighbours": {"Na": "8 S (2 at 2.90, 4 at 3.06 and 2 at 3.36 Å)", "Cu": "4 S (2 at 2.26 and 2 at 2.31 Å) and 4 Hf at 3.08 Å [CuS₄ tetrahedron, angles 105 to 112°]", "Hf": "6 S (4 at 2.56 and 2 at 2.62 Å) and 4 Cu at 3.08 Å [HfS₆ octahedron]", "S1": "2 Cu at 2.31 Å (105° apart), 2 Hf at 2.62 Å and 2 Na at 2.90 Å", "S2": "1 Cu at 2.26 Å, 2 Hf at 2.56 Å and 3 Na (2 at 3.06 and 1 at 3.36 Å)"}, "shortest_distances_of_other_pairs_Å": {"Na–Cu": 3.38, "Na–Na": 3.68, "Cu–Cu": 3.68, "Hf–Hf": 3.68}, "lowest_mixture_of_other_formulas": [{"formula": "NaCuHf2S5", "space_group": "Cmcm", "share_of_atoms": 0.5, "formation_energy_eV_per_atom": -1.548, "structure_is_by_analogy": true}, {"formula": "Na2HfS3", "space_group": "C2/m", "share_of_atoms": 0.333, "formation_energy_eV_per_atom": -1.72, "structure_is_by_analogy": true}, {"formula": "Cu3S2", "space_group": "P-42_1m", "share_of_atoms": 0.139, "formation_energy_eV_per_atom": -0.267, "structure_is_by_analogy": true}, {"formula": "Cu", "share_of_atoms": 0.028}], "energy_above_that_mixture_meV_per_atom": -14}, "measured": ["Measured on NaHfCuS3 (Pnma): band gap 1.5 eV (powder, diffuse reflectance)."], "structure": {"cell": {"a": 3.677, "b": 12.966, "c": 9.718}, "sites": [["Na", "4c", 0, 0.2509, 0.25], ["Cu", "4c", 0, 0.5324, 0.25], ["Hf", "4a", 0, 0, 0], ["S", "4c", 0, 0.9243, 0.25], ["S", "8f", 0, 0.3696, 0.5571]], "relaxed_in": "r²SCAN", "before_relaxation": {"source": "a calculated one from the Open Quantum Materials Database", "space_group": "Cmcm", "cell": {"a": 3.675, "b": 13.071, "c": 9.704}, "sites": [["Na", "4c", 0, 0.2499, 0.25], ["Cu", "4c", 0, 0.5321, 0.25], ["Hf", "4a", 0, 0, 0], ["S", "4c", 0, 0.9234, 0.25], ["S", "8f", 0, 0.3696, 0.5558]]}}, "notes_on_the_results": {"notes": ["Through its 8 S, Na shares faces with 2 Na, edges with 4 Na, 3 Cu and 6 Hf, and corners with 4 Cu and 4 Hf. Through its 4 S, Cu shares edges with 3 Na and 4 Hf, and corners with 4 Na and 2 Cu (Cu–S–Cu 105°). Through its 6 S, Hf shares edges with 6 Na, 4 Cu and 2 Hf, and corners with 4 Na and 2 Hf (Hf–S–Hf 136°).", "The crystal lies 7 meV per atom above another structure of this formula, one built by analogy with a form of NaCuHfSe₃, in space group Pnma. That structure has a formation energy of −1.405 eV per atom and 19.7 Å³ per atom, and is listed with 24 atoms in its primitive cell. On its own mesh of k-points, that structure's gap is 0.8 eV in r²SCAN (a full calculation, which looks between those k-points, may find it up to 1 eV narrower, or closed).", "No moments survive from a start with parallel spins.", "The band gap is indirect, from Γ to the zone-boundary point k = (0, 1, 0). The least direct gap lies at the zone-boundary point k = (0, 1, 0). Here k is in the reciprocal axes of the conventional cell."]}, "run_times": {"relaxation_and_ground_state": ["The learned potential PET-MAD, first guess at the structure, which DFT may not use (12 atoms): 16 s on 4 vCPUs (AMD EPYC).", "r²SCAN single point, 4 runs (12 atoms): from 12 s (81 k-points) to 28 s (160 k-points) on 4 vCPUs (Intel Xeon), summing to 93 s.", "r²SCAN relaxation (12 atoms, 96 k-points, 5 steps): 9 s on 16 vCPUs (Intel Xeon).", "r²SCAN single point with band energies (12 atoms, 120 k-points, bands at 131 k-points): 13 s on 16 vCPUs (Intel Xeon).", "r²SCAN single point with band energies (12 atoms, 120 k-points, bands at 20 k-points): 27 s on 4 vCPUs (Intel Xeon).", "r²SCAN+SOC single point with band energies (12 atoms, 81 k-points, bands at 10 k-points): 12 s on 16 vCPUs (AMD EPYC).", "Together these used 18 vCPU-minutes."]}}